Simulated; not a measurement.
{"formula": "Ca4Ag2Ge", "space_group": "R-3m", "property": "plasma frequency and Fermi velocity", "method": {"name": "r²SCAN", "program": "The DFT code and BoltzTraP2 26.3.1", "known_error": "In our tests on 28 metals, its plasma frequencies missed the measured ones by 13% in the median and were mostly too high, most of all in the magnets Fe and FeSn, at 1.7 and 2.6 times the measured."}, "notes": ["BoltzTraP2 interpolated the bands from 290 irreducible k-points. The sums over the Fermi surface are at 300 K, without spin–orbit coupling. The plasma frequency is Drude's, unscreened. All electrons are taken to have one mean free path λ, which isn't calculated. Correlations that make electrons heavier are left out."], "structure": {"cell": {"a": 5.136, "c": 25.345}, "sites": [["Ca", "6c", 0, 0, 0.1238], ["Ca", "6c", 0, 0, 0.3742], ["Ag", "6c", 0, 0, 0.2487], ["Ge", "3a", 0, 0, 0]], "relaxed_in": "r²SCAN", "starting_structure": "a calculated one from the Alexandria database"}, "values": {"plasma_frequency_eV": 3.22, "rms_fermi_velocity_1e5_m_per_s": 6.41, "resistivity_times_mean_free_path_1e-16_ohm_m2": 31.4, "lowest_plasma_frequency_eV": 3.13, "highest_plasma_frequency_eV": 3.4, "resistivity_times_mean_free_path_along_best_axis_1e-16_ohm_m2": 29.0, "resistivity_times_mean_free_path_along_worst_axis_1e-16_ohm_m2": 32.7}, "ground_state": {"method": "r²SCAN", "program": "dft", "energy_above_hull_meV_per_atom": 113, "magnetic_order": "none"}, "notes_on_the_results": {"notes": ["The plasma frequency is 3.13 eV in the ab plane and 3.40 along c, with a root mean square of 3.22. On their own k-mesh, these sums have 0.27 states per eV and atom at the Fermi level.", "The resistivity times λ is 32.7 × 10⁻¹⁶ Ω m² in the ab plane and 29.0 along c, with a harmonic mean of 31.4."]}, "run_times": {"this_property": ["r²SCAN single point with band energies, 2 runs (7 atoms, 256 k-points): 14 s (bands at 58 k-points) and 21 s (bands at 132 k-points) on 4 vCPUs (Intel Xeon).", "r²SCAN single point with band energies, 3 runs (7 atoms, 256 k-points): from 6 s (bands at 290 k-points) to 15 s (bands at 320 k-points) on 16 vCPUs, summing to 33 s.", "BoltzTraP2, band interpolation and Boltzmann transport, 3 runs (7 atoms, 3 bands): from 5 s (58 irreducible k-points) to 5 s (290 irreducible k-points) on 4 vCPUs (AMD EPYC), summing to 15 s.", "Together these used 12 vCPU-minutes."]}}